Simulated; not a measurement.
{"material": "amorphous Ge₂₃Sn₁₄Te₃₂Se₃₁", "family": "infrared chalcogenide glasses", "design": {"base": "Te", "second": "Se", "second_percent": 31, "third": "Sn", "third_percent": 14, "fourth": "Ge", "fourth_percent": 23}, "nominal_atomic_percent": {"Ge": 23.0, "Se": 31.0, "Sn": 14.0, "Te": 32.0}, "method": "One cell of this glass, which learned potentials quenched from the melt and DFT then relaxed. One cell's values scatter about the glass's. The melts were cooled under a load, which was chosen to bring six trial glasses near their measured densities. So fast a quench leaves more disorder than a real glass has, and the composition may really crystallise or unmix. VASP then calculated the cells in r²SCAN+rVV10 at one k-point, without spin. A cell counts as relaxed if no force is over 0.15 eV/Å. A learned potential proposes how the ions follow a strain or a field, and directions in which it slides are pinned. That can leave one cell's modulus a fifth too high. The moduli are Voigt's averages, an upper bound. Neighbours are counted within 0.4 Å of the sum of their covalent radii but not across four-membered rings, and their means are over the atoms. The mean bond length averages each kind of bond's median. The formation energy is from the elements' crystals and molecules, whose runs had their own cutoff and k-meshes, with no correction. The electrons' responses are plain r²SCAN's. The spectrum is of independent electrons on a finer mesh, with the empty bands raised by HSE06's shift. Tauc's line is fitted where α is 100,000 to 400,000 per cm. The index is at 1550 nm, from that spectrum alone. The index leaves out the defects' absorption, below the Tauc gap or under 0.25 eV in r²SCAN. A nearly gapless cell's index can be a fifth from the others'.", "check_against_measurements": {"summary": "Against measurements on chalcogenide films and glasses, this method's mean error, and its root-mean-square error in a change, were: density 3% low and 4% (32 cases, and 1 with no value); Young's modulus 14% low and 20% (32 cases); index 7% high and 11% (18 cases); dielectric constant κ 4% high and 24% (8 cases, and 2 with no value); Tauc gap 22% low and 29% (27 cases). Over amorphous materials of all sorts, they were 1% high and 2% for 50 bond lengths, and 1% high and 13% for 53 coordination numbers. Between like materials the Tauc gap did no better than predicting no change. There were too few cases to judge dielectric constant κ. No formation energy or thermal conductivity was compared.", "properties": {"density": {"bar": "met", "least_change_taken_as_resolved": "10%"}, "Young's modulus": {"bar": "missed, with an error in a change of 20%, against a bar of 13% and 44% for predicting no change", "least_change_taken_as_resolved": "22%"}, "refractive index": {"bar": "missed, with an error in a change of 11%, against a bar of 3.5% and 22% for predicting no change", "least_change_taken_as_resolved": "13%"}, "mean bond length": {"bar": "missed, with an error in a change of 2.7% among films, against a bar of 2% and 22% for predicting no change", "least_change_taken_as_resolved": "4%"}, "mean coordination number": {"bar": "missed, with an error in a change of 13% (15% among films), against a bar of 10% and 69% for predicting no change", "least_change_taken_as_resolved": "17%"}}, "failed": {"Tauc gap, between like materials": "an error in a change of 29%, against a bar of 9% and 24% for predicting no change"}}, "atoms_in_the_cell": {"Ge": 23, "Se": 31, "Sn": 14, "Te": 32}, "density_g_per_cm3": 5.096, "youngs_modulus_gpa": 19.449, "mean_coordination": 2.78, "mean_bond_length_angstrom": 2.657, "formation_energy_ev_per_atom": -0.126, "static_dielectric_constant": 20.642, "refractive_index": 3.546, "tauc_gap_ev": 0.828, "bulk_modulus_gpa": 16.91, "shear_modulus_gpa": 7.433, "electronic_dielectric_constant": 10.827, "hse06_gap_between_levels_at_gamma_ev": 0.997, "failures": [], "structure_from_the_learned_potential": {"cubic_cell_side_angstrom": 14.615, "positions_angstrom": {"Ge": [[8.378, 12.637, 1.021], [3.604, 9.229, 8.92], [3.141, 1.447, 0.072], [2.536, 3.175, 8.202], [9.299, 8.71, 8.03], [11.596, 13.945, 1.914], [8.633, 7.004, 4.713], [5.296, 10.286, 2.407], [7.666, 0.501, 5.981], [3.816, 10.178, 5.401], [0.519, 5.194, 6.082], [10.41, 13.843, 12.891], [6.691, 7.752, 9.488], [6.017, 6.716, 11.678], [11.466, 12.178, 8.299], [5.679, 1.551, 8.903], [3.131, 12.271, 13.496], [5.524, 3.979, 13.799], [12.07, 5.088, 6.779], [12.974, 7.987, 12.93], [3.462, 0.335, 6.158], [8.709, 14.272, 9.618], [13.023, 3.293, 0.271]], "Se": [[13.508, 6.961, 6.236], [4.365, 14.271, 8.245], [1.876, 12.768, 11.581], [3.306, 2.693, 6.015], [3.215, 11.221, 7.533], [14.539, 4.797, 1.285], [9.565, 8.944, 5.671], [1.584, 2.079, 12.976], [11.459, 9.467, 8.563], [13.821, 9.893, 11.816], [2.51, 10.186, 14.434], [4.934, 7.566, 7.903], [11.589, 4.949, 9.038], [1.674, 5.357, 8.161], [7.103, 4.526, 11.913], [2.85, 8.05, 5.581], [3.703, 6.24, 11.547], [6.844, 7.886, 13.533], [11.823, 12.63, 14.383], [13.744, 1.172, 1.079], [3.355, 2.957, 1.852], [8.577, 6.53, 8.662], [11.951, 0.251, 7.237], [1.931, 5.289, 4.21], [6.622, 0.256, 10.634], [4.415, 9.91, 11.007], [1.372, 8.47, 9.16], [7.61, 9.951, 9.184], [4.355, 3.348, 9.764], [11.84, 0.684, 11.611], [8.537, 13.367, 7.386]], "Sn": [[6.189, 7.334, 1.896], [0.602, 10.185, 7.178], [3.108, 0.637, 11.102], [14.404, 14.318, 7.636], [14.452, 11.036, 14.261], [2.873, 4.975, 13.949], [8.876, 5.928, 13.811], [14.552, 14.39, 13.417], [1.429, 7.999, 3.277], [2.153, 8.646, 12.004], [0.845, 2.955, 3.05], [11.889, 5.661, 2.939], [12.823, 7.258, 9.683], [10.788, 10.11, 1.775]], "Te": [[10.697, 7.609, 11.831], [3.39, 7.121, 1.222], [6.192, 6.381, 4.738], [7.017, 4.48, 1.309], [9.961, 4.778, 5.252], [12.179, 12.585, 5.73], [9.526, 7.45, 2.238], [7.366, 2.688, 7.337], [0.743, 1.68, 9.429], [6.258, 2.151, 3.064], [1.256, 13.798, 5.318], [12.911, 3.752, 12.284], [12.891, 10.106, 4.107], [9.247, 12.253, 11.208], [5.706, 12.057, 13.277], [5.766, 12.85, 1.372], [2.762, 11.001, 3.198], [8.961, 0.412, 0.063], [13.346, 8.503, 0.809], [13.824, 12.242, 2.625], [13.559, 3.132, 5.876], [5.483, 14.255, 4.611], [10.128, 1.819, 9.977], [14.594, 5.955, 12.255], [2.19, 13.782, 0.886], [5.462, 1.336, 13.599], [9.507, 12.327, 3.312], [10.671, 3.692, 1.224], [8.699, 10.531, 14.212], [14.109, 12.086, 9.272], [6.295, 10.521, 4.927], [8.876, 1.369, 3.832]]}}, "structure_relaxed_by_dft": {"cubic_cell_side_angstrom": 14.758, "positions_angstrom": {"Ge": [[8.494, 12.77, 0.883], [3.646, 9.295, 8.992], [3.181, 1.539, 0.091], [2.48, 3.188, 8.339], [9.452, 8.708, 8.121], [11.844, 14.094, 1.736], [8.832, 7.129, 4.679], [5.328, 10.357, 2.381], [7.49, 0.488, 5.969], [3.89, 10.257, 5.442], [0.537, 5.241, 6.132], [10.529, 14.046, 12.917], [6.782, 7.78, 9.552], [6.158, 6.722, 11.75], [11.524, 12.406, 8.265], [5.606, 1.533, 8.996], [3.147, 12.438, 13.575], [5.578, 4.054, 13.909], [12.221, 5.203, 6.939], [13.264, 7.94, 13.196], [3.324, 0.269, 6.265], [8.678, 14.389, 9.625], [13.118, 3.274, 0.404]], "Se": [[13.699, 7.037, 6.355], [4.246, 14.418, 8.366], [1.85, 12.953, 11.69], [3.149, 2.64, 6.141], [3.263, 11.295, 7.588], [14.653, 4.816, 1.333], [9.71, 9.047, 5.754], [1.67, 2.295, 13.147], [11.613, 9.464, 8.639], [14.044, 9.837, 12.002], [2.7, 10.318, 14.521], [5.013, 7.672, 7.944], [11.764, 5.055, 9.198], [1.669, 5.385, 8.245], [7.139, 4.478, 11.953], [2.872, 8.152, 5.679], [3.822, 6.307, 11.753], [7.127, 7.767, 13.617], [12.133, 12.878, 14.258], [13.953, 1.152, 1.141], [3.361, 2.998, 1.929], [8.672, 6.535, 8.734], [12.007, 0.238, 7.431], [1.941, 5.375, 4.25], [6.599, 0.234, 10.7], [4.479, 10.015, 11.055], [1.407, 8.585, 9.291], [7.77, 9.948, 9.312], [4.314, 3.355, 9.896], [11.789, 0.749, 11.489], [8.397, 13.522, 7.356]], "Sn": [[6.32, 7.406, 2.028], [0.606, 10.327, 7.309], [3.098, 0.71, 11.288], [14.466, 14.468, 7.887], [14.727, 10.998, 14.44], [2.933, 5.138, 14.161], [9.036, 5.772, 13.801], [14.703, 14.745, 13.477], [1.49, 8.148, 3.353], [2.269, 8.72, 12.123], [0.846, 3.056, 3.144], [12.074, 5.675, 3.135], [12.923, 7.404, 9.919], [11.064, 10.222, 1.563]], "Te": [[10.88, 7.725, 12.195], [3.499, 7.262, 1.373], [6.42, 6.381, 4.793], [7.091, 4.521, 1.349], [10.097, 4.912, 5.399], [12.244, 12.785, 5.705], [9.781, 7.533, 2.208], [7.188, 2.673, 7.323], [0.678, 1.738, 9.638], [6.249, 2.255, 2.959], [1.09, 13.843, 5.52], [12.975, 3.725, 12.542], [12.922, 10.356, 4.096], [9.252, 12.409, 11.354], [5.732, 12.392, 13.361], [5.848, 12.943, 1.326], [2.808, 11.158, 3.279], [9.055, 0.44, 14.717], [13.907, 8.423, 0.893], [14.038, 12.383, 2.58], [13.653, 3.22, 5.911], [5.299, 14.418, 4.647], [9.979, 1.882, 10.041], [14.726, 5.839, 12.388], [2.124, 13.981, 0.757], [5.494, 1.403, 13.719], [9.635, 12.294, 3.122], [10.872, 3.549, 1.595], [8.871, 10.747, 14.119], [14.089, 12.158, 9.414], [6.364, 10.567, 4.903], [8.797, 1.282, 3.867]]}}, "run_times": ["melt and quench on a learned NEP in LAMMPS, and an anneal on PET-MAD-S 1.6, 6 runs (100 atoms): 1,200 to 1,234 s each on 4 vCPUs (AMD EPYC).", "r²SCAN+rVV10 relaxation in VASP, 6 runs (100 atoms): 455 to 1,556 s each on 16 vCPUs (AMD EPYC, Intel Xeon).", "r²SCAN response to a field in VASP, 4 runs (100 atoms): 1,786 to 3,167 s each on 16 vCPUs (AMD EPYC, Intel Xeon).", "r²SCAN+rVV10 force constants in VASP, 4 runs (100 atoms): 485 to 756 s each on 16 vCPUs (AMD EPYC, Intel Xeon).", "r²SCAN+rVV10 elastic constants in VASP, 6 runs (100 atoms): 854 to 1,891 s each on 16 vCPUs (AMD EPYC, Intel Xeon).", "HSE06 levels in VASP, 4 runs (100 atoms): 171 to 296 s each on 16 vCPUs (AMD EPYC, Intel Xeon).", "r²SCAN optical spectrum in VASP, 4 runs (100 atoms): 497 to 714 s each on 16 vCPUs (AMD EPYC, Intel Xeon)."]}